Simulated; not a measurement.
{"formula": "AlTi3S6", "space_group": "C2/c", "property": "magnetic ground state among collinear orders", "method": {"name": "r²SCAN", "program": "dft", "known_error": "On metals with no moment on V to Ni or in an f shell in our tests, it told rightly whether a magnet has a net moment or is an antiferromagnet in 4 of 7, gave moments to 7 of 18 that have no magnetic order, and made weak magnets' moments several times too large. Its competing phases and elements may have used any of our builds. Put on one zero, their energies agreed within 0.13 meV per atom in nine of ten, but about one magnetic run in fifty ended in another state."}, "notes": ["The moments are spins alone, and a site's is that within a sphere whose radius is about 0.4 of its atom's shortest bond.", "A label such as Ti1 counts that element's sites, in the structure's order.", "r²SCAN can give a metal moments that are too large, or that the real one lacks, and can choose the wrong order."], "caution": "Some of these results are doubtful; see the notes after them.", "structure": {"cell": {"a": 5.957, "b": 10.397, "c": 11.57, "beta": 90.42}, "sites": [["Al", "4e", 0, 0.3264, 0.25], ["Ti", "4a", 0, 0, 0], ["Ti", "8f", 0.0002, 0.3467, 0.5103], ["S", "8f", 0.1606, 0.1703, 0.1237], ["S", "8f", 0.169, 0.4929, 0.1305], ["S", "8f", 0.1778, 0.1675, 0.6225]], "relaxed_in": "r²SCAN", "starting_structure": "a calculated one from the Open Quantum Materials Database"}, "values": {"magnetic_order": "antiferromagnetic", "kind_of_order_is_decided_in_this_method": true, "net_moment_μB_per_formula_unit": 0.0, "site_moments_μB": {"Ti1": [0.74, -0.74], "Ti2": [0.58, -0.58]}, "list_of_orders": [{"order": "the ground state's order (spins opposed in 4/9 of the Ti–Ti pairs at 3.44 Å, none at 5.57 Å and none at 5.78 Å)", "energy_meV_per_magnetic_atom": -1.1}, {"order": "parallel spins", "energy_meV_per_magnetic_atom": 0}, {"order": "spins opposed in 4/9 of the Ti–Ti pairs at 3.44 Å, all at 5.57 Å and all at 5.78 Å (0.5 μB on Ti)", "energy_meV_per_magnetic_atom": 1.8}, {"order": "spins opposed in none of the Ti–Ti pairs at 3.44 Å, all at 5.57 Å and all at 5.78 Å (0.5 μB on Ti)", "energy_meV_per_magnetic_atom": 5.1}]}, "ground_state": {"method": "r²SCAN", "program": "dft", "energy_above_hull_meV_per_atom": 59}, "notes_on_the_results": {"notes": ["By their coarse meshes of k-points, the list's energies can be several meV off.", "The crystal's relaxation began in space group P-31c with 20 atoms in the primitive cell, and didn't keep that symmetry.", "Spins are parallel out to 3.38 Å, and opposed in all of the Ti2–Ti2 pairs at 3.60 Å and in all of the Ti1–Ti2 pairs at 3.61 Å. The spins form (010) layers 1.6 to 2.0 Å apart, three up and three down.", "This is the lowest state found from 18 collinear starts. The list's distances and energies, per Ti, are from rougher runs with fewer k-points, on the structure to which parallel spins first relaxed. With the two compared states relaxed and with the full k-points, this state lies 16.2 meV per Ti below parallel spins. The list leaves out further states, from +6.0 up.", "This order ends lower than in the list, after a relaxation that shifts atoms by up to 0.14 Å.", "Parallel spins gain 14.1 meV per Ti by a distortion that changes the crystal's symmetry, to which an opposed order led, and the comparison allows for that.", "The ground state's bands, in r²SCAN, touch or overlap only slightly, and that functional can close a real gap."]}}